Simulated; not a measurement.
{"formula": "VRh2Au2", "space_group": "I4/mmm", "property": "relaxed structure and formation energy", "method": {"name": "r²SCAN", "program": "dft", "known_error": "On magnetic metals in our tests, it missed measured formation enthalpies by 0.08 eV per atom and volumes by 2% on average. Its competing phases and elements may have used any of our builds. Put on one zero, their energies agreed within 0.13 meV per atom in nine of ten, but about one magnetic run in fifty ended in another state."}, "notes": ["A learned potential took the relaxation's first steps, and DFT finished it. No distortion of lower symmetry was looked for, except any that an order of spins or orbitals brings, so the crystal may be unstable against one.", "The values with spin–orbit coupling rest on a further run, with no atom moved and the spins started along c. All the others leave it out.", "The hull is built from a list of measured and predicted phases of these elements, in the same method. Most of those were relaxed by a learned potential and then loosely by DFT, which in a few left the potential's cell as it was.", "In our tests the cohesive energies of 22 transition metals missed by 0.4 eV per atom on average, and a compound carries its elements' errors in proportion.", "The states at the Fermi level are averaged over about 0.1 eV.", "The formation energy is relative to bcc V, fcc Rh and fcc Au.", "Our list of phases has no other structure of this formula, so none was compared.", "r²SCAN can give a metal moments that are too large, or that the real one lacks, and can choose the wrong order."], "caution": "Some of these results are doubtful; see the notes after them.", "structure": {"cell": {"a": 2.797, "c": 19.433}, "sites": [["V", "2a", 0, 0, 0], ["Rh", "4e", 0, 0, 0.4155], ["Au", "4e", 0, 0, 0.1932]], "relaxed_in": "r²SCAN", "before_relaxation": {"source": "a calculated one from the Alexandria database", "space_group": "I4/mmm", "cell": {"a": 2.799, "c": 19.883}, "sites": [["V", "2a", 0, 0, 0], ["Rh", "4e", 0, 0, 0.4149], ["Au", "4e", 0, 0, 0.1933]]}}, "values": {"formation_energy_eV_per_atom": -0.184, "energy_above_hull_meV_per_atom": 78, "cohesive_energy_eV_per_atom": 4.66, "band_gap_eV": 0.0, "states_at_fermi_level_per_eV_per_atom": 0.67, "unenhanced_sommerfeld_coefficient_mJ_per_K2_per_mol_of_atoms": 1.58, "density_g_per_cm3": 14.21, "volume_Å3_per_atom": 15.21, "magnetic_order": "ferromagnetic", "kind_of_order_is_decided_in_this_method": false, "net_moment_μB_per_formula_unit": 0.9, "formation_energy_with_spin_orbit_eV_per_atom": -0.188, "band_gap_with_spin_orbit_eV": 0.0, "states_at_fermi_level_with_spin_orbit_per_eV_per_atom": 0.69, "dimensions_of_bonding": 3, "is_polar": false, "nearest_neighbours_Å": {"V–Rh": 2.57, "Au–Au": 2.8}, "neighbours": {"V": "8 Rh at 2.57 Å and 4 V at 2.80 Å [cuboctahedron]", "Rh": "4 V at 2.57 Å, 4 Rh at 2.80 Å and 4 Au at 2.89 Å", "Au": "8 Au (4 at 2.80 and 4 at 2.96 Å) and 4 Rh at 2.89 Å [cuboctahedron]"}, "shortest_distances_of_other_pairs_Å": {"V–Au": 3.75}, "lowest_mixture_of_other_formulas": [{"formula": "VRh3", "space_group": "P6_3/mmc", "share_of_atoms": 0.533, "formation_energy_eV_per_atom": -0.424, "structure_is_from": "the Materials Project"}, {"formula": "VAu3", "space_group": "P4/mmm", "share_of_atoms": 0.267, "formation_energy_eV_per_atom": -0.134, "structure_is_from": "Alexandria"}, {"formula": "Au", "share_of_atoms": 0.2}], "energy_above_that_mixture_meV_per_atom": 78}, "notes_on_the_results": {"notes": ["The VRh₃ in the mixture lies 9 meV per atom below a measured form, which is in space group Pm-3m (COD 1523066).", "The magnetic order is undecided, since the lowest states are too close to rank with confidence."]}, "run_times": {"relaxation_and_ground_state": ["The learned potential PET-OMat, first guess at the structure, which DFT may not use (5 atoms): 15 s on 4 vCPUs (AMD EPYC).", "r²SCAN single point, 10 runs: from 7 s (5 atoms, 675 k-points, light settings) to 34 s (5 atoms, 1,600 k-points, spin-polarised) on 4 vCPUs, summing to 2.6 min.", "r²SCAN single point, 7 runs (spin-polarised): from 20 s (20 atoms, 144 k-points, light settings) to 95 s (20 atoms, 400 k-points, light settings) on 16 vCPUs, summing to 5.3 min.", "r²SCAN relaxation (5 atoms, 484 k-points, spin-polarised, 5 steps): 25 s on 4 vCPUs (Intel Xeon).", "r²SCAN relaxation, 3 runs (spin-polarised): from 13 s (5 atoms, 1,323 k-points, 4 steps) to 7.0 min (20 atoms, 400 k-points, 6 steps) on 16 vCPUs, summing to 8.7 min.", "r²SCAN single point (10 atoms, 288 k-points, spin-polarised, light settings): 3.6 min on 4 vCPUs (AMD EPYC).", "r²SCAN single point with band energies (5 atoms, 1,600 k-points, bands at 292 k-points, spin-polarised): 11 s on 16 vCPUs (AMD EPYC).", "r²SCAN single point with density of states (5 atoms, 288 k-points, 2,304-point k-mesh for the density of states, spin-polarised): 26 s on 4 vCPUs (Intel Xeon).", "r²SCAN+SOC single point with density of states (5 atoms, 288 k-points, 2,304-point k-mesh for the density of states): 23 s on 16 vCPUs (Intel Xeon).", "Together these used 4.4 vCPU-hours."]}}